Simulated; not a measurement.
{"formula": "Ba2PtBi2", "space_group": "C2/m", "property": "band gap", "method": {"name": "HSE06, without phonons or spin–orbit coupling, but for the values that name the coupling", "program": "dft", "known_error": "In our tests HSE06 closed several narrow gaps, of up to 0.3 eV, and an optical one of 0.75 eV. A zero can also be false where the real crystal has a lower symmetry."}, "caution": "The crystal's structure or ground state is in some doubt; see the notes after the results.", "values": {"band_gap_eV": 0.0, "band_gap_with_spin_orbit_eV": 0.0}, "structure": {"cell": {"a": 12.574, "b": 4.8, "c": 12.743, "beta": 118.82}, "sites": [["Ba", "4i", -0.0064, 0, 0.3461], ["Ba", "4i", 0.1696, 0, 0.114], ["Pt", "4i", 0.2986, 0, 0.6522], ["Bi", "4i", 0.3192, 0, 0.4376], ["Bi", "4i", 0.4724, 0, 0.1415]], "relaxed_in": "r²SCAN+rVV10", "starting_structure": "a calculated one from the Alexandria database"}, "ground_state": {"method": "r²SCAN+rVV10", "program": "dft", "energy_above_hull_meV_per_atom": 52, "band_gap_eV": 0.0, "band_gap_with_spin_orbit_eV": 0.0, "magnetic_order": "none"}, "notes_on_the_results": {"notes": ["When HSE06 is made self-consistent with spin–orbit coupling, there is still no gap.", "The remaining notes are on the crystal's structure and ground state.", "Spin–orbit coupling takes the ground state's density of states at the Fermi level from 0.41 to 0.58 per eV per atom. So large a change may come from a sharp peak, and is then unreliable."]}, "run_times": {"this_property": ["HSE06 single point with band energies (10 atoms, 60 k-points, bands at 12 k-points): 36 s on 16 vCPUs (AMD EPYC).", "r²SCAN+SOC single point with band energies (10 atoms, 100 k-points, with a search for the band edges over many further k-points): 36 s on 16 vCPUs (AMD EPYC).", "HSE06+SOC single point with band energies (10 atoms, 60 k-points, bands at 4 k-points): 5.7 min on 16 vCPUs (AMD EPYC).", "r²SCAN single point (10 atoms, 30 k-points): 9 s on 4 vCPUs (AMD EPYC).", "r²SCAN single point (10 atoms, 288 k-points): 14 s on 16 vCPUs (AMD EPYC).", "r²SCAN single point with band energies (10 atoms, 128 k-points, bands at 182 k-points): 26 s on 16 vCPUs (AMD EPYC).", "Together these used 2.0 vCPU-hours."]}}